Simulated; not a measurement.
{"formula": "Hf3Ni4Bi2Sb2", "space_group": "I-42m", "property": "refractive index and optical absorption", "method": {"name": "r²SCAN by independent particles, moved to HSE06's gap, without excitons, local fields, phonons or spin–orbit coupling", "program": "dft", "known_error": "In our tests on 54 crystals with direct gaps over 1.2 eV, it missed the refractive index measured below the gap by 3% on average, while Abbe numbers were about a quarter too high, and absorption near the edge was often only half the measured."}, "notes": ["If p, d or f levels of Bi and Sb form a band edge, spin–orbit coupling mixes them, which can brighten a weak or forbidden transition, though not one that parity forbids.", "The onsets share the error of HSE06's gap. In our tests on eight compounds of Cr, Fe, Co or Ni without moments, HSE06's gap was always wider than the measured one, by 0.5 to 2.3 eV, about as much as it lay above plain r²SCAN's.", "Coordinates of k are in the reciprocal axes of the conventional cell."], "caution": "Some of these results are doubtful; see the notes after them.", "values": {"refractive_index_at_long_wavelengths": 4.28, "electronic_permittivity": 18.3, "refractive_index_at_589_nm": 5.09, "refractive_index_at_589_nm_by_polarisation": {"across c": 5.09, "along c": 5.08}, "birefringence_at_long_wavelengths": 0.102, "birefringence_at_589_nm": 0.018, "abbe_number": null, "onset_of_direct_absorption_at_1_per_μm_eV": 1.23, "onset_above_band_gap_eV": 0.46, "onset_of_direct_absorption_at_10_per_μm_eV": 1.53, "direct_absorption_at_589_nm_per_μm": 43, "efficiency_of_an_ideal_solar_cell_0.5_μm_thick_by_direct_absorption_percent": 16.8}, "structure": {"cell": {"a": 6.129, "c": 11.95}, "sites": [["Hf", "2a", 0, 0, 0], ["Hf", "4d", 0, 0.5, 0.25], ["Ni", "8i", 0.2359, 0.2359, 0.1261], ["Bi", "4e", 0, 0, 0.2689], ["Sb", "4c", 0, 0.5, 0]], "relaxed_in": "r²SCAN", "starting_structure": "a calculated one from the Open Quantum Materials Database"}, "ground_state": {"method": "r²SCAN", "program": "dft", "energy_above_hull_meV_per_atom": 11, "magnetic_order": "none"}, "notes_on_the_results": {"notes": ["Every transition is moved up by 0.13 eV, which makes the least direct gap 1.22 eV, as in HSE06. The band gap in HSE06 is 0.77 eV, and without phonons nothing is absorbed between the two.", "The transition across r²SCAN's least direct gap, at a point near k = (0.33, 0, 1), is forbidden or nearly so: its Kane energy 2|p|²/m is under 0.01 eV. The first transition at that point whose mean Kane energy is 1 eV or more lies 0.88 eV higher.", "The polarisations' onsets lie close together: their spread, from where one reaches 1 per μm to where all do, is 0.04 eV.", "Up to 8 eV, the mean ε₂, smoothed by 0.1 eV, has a peak of 23 at 2.5 eV.", "Light of 589 nm lies above the direct gap, so the index there is the real part of a complex one, which we haven't tested and which can change fast with the wavelength. The mean index doesn't rise from 656 nm to 486, where it is 5.26 and 4.41, so it has no Abbe number.", "Sunlight (AM1.5G) offers 56.7 mA/cm² above the band gap of 0.77 eV, of which a film 500 nm thick on a mirror, with no reflection at its front, absorbs 38.4 by direct transitions. With only the radiative loss of a perfect absorber with that gap, a film's efficiency would be 16.8%. With so indirect a gap a real film also absorbs with a phonon's help, as silicon does, and could be far more efficient.", "Spin–orbit coupling, which is left out, narrows the least direct gap by 0.12 eV, and may move the onsets by as much.", "The remaining notes are on the crystal's structure and ground state.", "Without spin–orbit coupling, a narrow gap in r²SCAN of a compound of Sb, Te, Hg or Tl can be too wide as well as too narrow."]}, "run_times": {"this_property": ["HSE06 single point with band energies (11 atoms, 75 k-points, bands at 9 k-points): 50 s on 16 vCPUs (AMD EPYC).", "r²SCAN single point with independent-particle optics (11 atoms, 147 k-points, 184 bands, k·p interpolation between the k-points): 2.0 min on 4 vCPUs (AMD EPYC).", "r²SCAN single point with independent-particle optics (11 atoms, 147 k-points, 1 k-point for the optics, 51 empty bands): 48 s on 4 vCPUs (AMD EPYC).", "Together these used 25 vCPU-minutes."]}}